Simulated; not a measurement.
{"material": "amorphous Al₀.₈Er₀.₂O₁.₅ on 4H-SiC", "family": "amorphous insulators on GaN and silicon carbide", "design": {"channel": "4H-SiC", "host": "Al", "guest": "Er", "share": 0.2, "nitrogen": 0}, "what": "one periodic stack of amorphous Al₀.₈Er₀.₂O₁.₅ and 4H-SiC(0001), with two interfaces", "formula": "Al35Er9C120H24O78Si120", "method": "Quenched from the melt with the learned potential PET-MAD, and partly relaxed in r²SCAN (our DFT code) with the channel's inner planes held. The barriers use this stack's line-up, HSE06 edges for the channel, and dielectric-dependent PBE0 edges for the vibrating glass. The channel is two mirrored halves, whose backs are capped with hydrogen and face each other across a gap.", "check_against_measurements": {"summary": "Barriers for holes were compared with 18 photoemission values from three groups, mostly of simple oxides on GaN. A change of insulator within one group's values was 0.63 eV off, against 1.03 eV for predicting no change, but among the metal oxides alone it was hardly better than predicting no change. Barriers for electrons failed the same check (1.6 eV off, no better than no change), and oxynitrides, the interface's own dipole and the other properties are unchecked.", "properties": {"barrier for holes": {"bar": "missed, with an error in a change of 0.63 eV, where 0.5 was allowed and predicting no change gives 1.03", "least_change_taken_as_resolved": "0.65 eV"}}, "failed": {"barrier for electrons": "an error in a change of 1.63 eV, against a bar of 0.50 and 1.60 for predicting no change"}}, "known_limit": "Against 12 measured cases on GaN and SiC, ten of this method's conduction edges were within about 0.8 eV, as often high as low. MgO's was about 3 eV too low, and that of an oxide of Al and Ti 1.5 eV too high. So a change in the barrier for electrons between insulators was no better than predicting none. Where our DFT code holds a lanthanide's 4f shell in the core, it uses pslibrary's PAW files with an added f projector. That projector was set by agreement with VASP, so a repeat in VASP isn't wholly independent.", "caveats": ["The learned potential treated Er as Y. DFT has Er with its 4f shell in the core, so the edges leave out any 4f levels.", "By our own rule, a cell is partly crystallised if its cations' strongest Bragg peak is over half a perfect crystal's. Glassy ones have 0.15 to 0.4 of it, and some lie between.", "The hybrid's gaps of these glasses can miss those of real films by about 2 eV either way. Silica's is 9.9 eV against a measured 8.9 (Afanas'ev and Stesmans, 2000), and MgO's barriers on GaN are 2.3 eV for holes and 0.1 for electrons, against a measured 1.2 and 2.8 (Supardan and colleagues, 2019)."], "against_photoemission": "This very pair wasn't compared. In the check's Al₂O₃ on 4H-SiC, the insulator's conduction edge over the channel's valence edge is 0.82 eV below one group's measured value, and the barrier for holes is 0.71 eV above one group's measured value. This design may miss by another amount.", "quench_ps": 13.8, "partly_crystallised": false, "strongest_bragg_peak_of_the_cations": 0.176, "barriers_ev": {"electrons": 1.28, "holes": 2.4}, "r2scan_gap_at_one_k_point_ev": 3.131, "largest_force_left_ev_angstrom": 0.037, "structure_from_learned_potential": {"lattice_angstrom": [[9.228, 5.328, 0.0], [-9.228, 5.328, 0.0], [0.0, 0.0, 45.401]], "sites_fractional": [["Si", 0.0024, 0.497, 0.6029], ["Si", 0.1659, 0.8353, 0.6025], ["Si", 0.9991, 0.0033, 0.6024], ["Si", 0.1701, 0.3359, 0.6038], ["Si", 0.334, 0.6716, 0.6052], ["Si", 0.3327, 0.1639, 0.6065], ["Si", 0.5068, 0.5019, 0.606], ["Si", 0.6704, 0.8395, 0.6031], ["Si", 0.4988, 0.0066, 0.604], ["Si", 0.6755, 0.3354, 0.6035], ["Si", 0.839, 0.6702, 0.6025], ["Si", 0.833, 0.1654, 0.6004], ["C", 0.1675, 0.6666, 0.5899], ["C", 0.3329, 0.0021, 0.5896], ["C", 0.1706, 0.1689, 0.5906], ["C", 0.3398, 0.5051, 0.5917], ["C", 0.5003, 0.8372, 0.5911], ["C", 0.5029, 0.3328, 0.5922], ["C", 0.6691, 0.6686, 0.5909], ["C", 0.8336, 0.0008, 0.5877], ["C", 0.6668, 0.1684, 0.589], ["C", 0.8374, 0.502, 0.5894], ["C", 0.0004, 0.8365, 0.5889], ["C", 0.0023, 0.3326, 0.5888], ["Si", 0.167, 0.6665, 0.5482], ["Si", 0.3333, 0.0008, 0.5483], ["Si", 0.1678, 0.167, 0.5486], ["Si", 0.3351, 0.5013, 0.549], ["Si", 0.4995, 0.8339, 0.5487], ["Si", 0.5, 0.3329, 0.5491], ["Si", 0.6666, 0.6667, 0.5485], ["Si", 0.8333, 0.9998, 0.5471], ["Si", 0.666, 0.1669, 0.5477], ["Si", 0.8339, 0.5001, 0.5478], ["Si", 0.9998, 0.8338, 0.5477], ["Si", 0.0007, 0.3333, 0.5476], ["C", 0.1667, 0.5, 0.5344], ["C", 0.3333, 0.8333, 0.5344], ["C", 0.1667, 1.0, 0.5344], ["C", 0.3333, 0.3333, 0.5344], ["C", 0.5, 0.6667, 0.5344], ["C", 0.5, 0.1667, 0.5344], ["C", 0.6667, 0.5, 0.5344], ["C", 0.8333, 0.8333, 0.5344], ["C", 0.6667, 1.0, 0.5344], ["C", 0.8333, 0.3333, 0.5344], ["C", 0.0, 0.6667, 0.5344], ["C", 0.0, 0.1667, 0.5344], ["Si", 0.1667, 0.5, 0.4927], ["Si", 0.3333, 0.8333, 0.4927], ["Si", 0.1667, 1.0, 0.4927], ["Si", 0.3333, 0.3333, 0.4927], ["Si", 0.5, 0.6667, 0.4927], ["Si", 0.5, 0.1667, 0.4927], ["Si", 0.6667, 0.5, 0.4927], ["Si", 0.8333, 0.8333, 0.4927], ["Si", 0.6667, 1.0, 0.4927], ["Si", 0.8333, 0.3333, 0.4927], ["Si", 0.0, 0.6667, 0.4927], ["Si", 0.0, 0.1667, 0.4927], ["C", 0.1667, 0.6667, 0.4788], ["C", 0.3333, 0.0, 0.4788], ["C", 0.1667, 0.1667, 0.4788], ["C", 0.3333, 0.5, 0.4788], ["C", 0.5, 0.8333, 0.4788], ["C", 0.5, 0.3333, 0.4788], ["C", 0.6667, 0.6667, 0.4788], ["C", 0.8333, 0.0, 0.4788], ["C", 0.6667, 0.1667, 0.4788], ["C", 0.8333, 0.5, 0.4788], ["C", 0.0, 0.8333, 0.4788], ["C", 0.0, 0.3333, 0.4788], ["Si", 0.1667, 0.6667, 0.4372], ["Si", 0.3333, 0.0, 0.4372], ["Si", 0.1667, 0.1667, 0.4372], ["Si", 0.3333, 0.5, 0.4372], ["Si", 0.5, 0.8333, 0.4372], ["Si", 0.5, 0.3333, 0.4372], ["Si", 0.6667, 0.6667, 0.4372], ["Si", 0.8333, 0.0, 0.4372], ["Si", 0.6667, 0.1667, 0.4372], ["Si", 0.8333, 0.5, 0.4372], ["Si", 0.0, 0.8333, 0.4372], ["Si", 0.0, 0.3333, 0.4372], ["C", 1.0, 0.5, 0.4235], ["C", 0.1667, 0.8333, 0.4235], ["C", 0.0, 0.0, 0.4235], ["C", 0.1667, 0.3333, 0.4235], ["C", 0.3333, 0.6667, 0.4235], ["C", 0.3333, 0.1667, 0.4235], ["C", 0.5, 0.5, 0.4235], ["C", 0.6667, 0.8333, 0.4235], ["C", 0.5, 1.0, 0.4235], ["C", 0.6667, 0.3333, 0.4235], ["C", 0.8333, 0.6667, 0.4235], ["C", 0.8333, 0.1667, 0.4235], ["Si", 1.0, 0.5, 0.3818], ["Si", 0.1667, 0.8333, 0.3818], ["Si", 0.0, 0.0, 0.3818], ["Si", 0.1667, 0.3333, 0.3818], ["Si", 0.3333, 0.6667, 0.3818], ["Si", 0.3333, 0.1667, 0.3818], ["Si", 0.5, 0.5, 0.3818], ["Si", 0.6667, 0.8333, 0.3818], ["Si", 0.5, 1.0, 0.3818], ["Si", 0.6667, 0.3333, 0.3818], ["Si", 0.8333, 0.6667, 0.3818], ["Si", 0.8333, 0.1667, 0.3818], ["C", 0.1667, 0.6667, 0.3679], ["C", 0.3333, 0.0, 0.3679], ["C", 0.1667, 0.1667, 0.3679], ["C", 0.3333, 0.5, 0.3679], ["C", 0.5, 0.8333, 0.3679], ["C", 0.5, 0.3333, 0.3679], ["C", 0.6667, 0.6667, 0.3679], ["C", 0.8333, 0.0, 0.3679], ["C", 0.6667, 0.1667, 0.3679], ["C", 0.8333, 0.5, 0.3679], ["C", 0.0, 0.8333, 0.3679], ["C", 0.0, 0.3333, 0.3679], ["H", 0.1667, 0.6667, 0.3443], ["H", 0.3333, 0.0, 0.3443], ["H", 0.1667, 0.1667, 0.3443], ["H", 0.3333, 0.5, 0.3443], ["H", 0.5, 0.8333, 0.3443], ["H", 0.5, 0.3333, 0.3443], ["H", 0.6667, 0.6667, 0.3443], ["H", 0.8333, 0.0, 0.3443], ["H", 0.6667, 0.1667, 0.3443], ["H", 0.8333, 0.5, 0.3443], ["H", 0.0, 0.8333, 0.3443], ["H", 0.0, 0.3333, 0.3443], ["Si", 0.999, 0.5073, 0.0003], ["Si", 0.1699, 0.8405, 0.0001], ["Si", 0.0012, 0.0045, 0.9999], ["Si", 0.1641, 0.337, 0.998], ["Si", 0.3308, 0.6662, 0.0005], ["Si", 0.3422, 0.173, 0.9985], ["Si", 0.5005, 0.5034, 0.0011], ["Si", 0.6684, 0.8386, 0.9995], ["Si", 0.5066, 0.0051, 0.9991], ["Si", 0.6682, 0.3379, 0.0016], ["Si", 0.8351, 0.6712, 0.9997], ["Si", 0.8373, 0.1765, 0.0014], ["C", 0.1672, 0.6707, 0.014], ["C", 0.3381, 0.005, 0.013], ["C", 0.1702, 0.1721, 0.0117], ["C", 0.3322, 0.5008, 0.0134], ["C", 0.4998, 0.8337, 0.0129], ["C", 0.5029, 0.339, 0.0147], ["C", 0.6683, 0.6715, 0.0133], ["C", 0.8336, 0.0049, 0.0139], ["C", 0.6685, 0.1718, 0.0145], ["C", 0.8343, 0.5052, 0.0141], ["C", 0.0012, 0.8371, 0.0138], ["C", 0.0045, 0.3425, 0.014], ["Si", 0.1667, 0.6672, 0.0556], ["Si", 0.3343, 0.0011, 0.0549], ["Si", 0.1675, 0.1678, 0.0545], ["Si", 0.3326, 0.4996, 0.0554], ["Si", 0.5, 0.8334, 0.0552], ["Si", 0.5002, 0.3339, 0.0558], ["Si", 0.6672, 0.6678, 0.0554], ["Si", 0.8331, 0.0005, 0.0554], ["Si", 0.6665, 0.1673, 0.0557], ["Si", 0.8338, 0.5011, 0.0558], ["Si", 0.0002, 0.8339, 0.0554], ["Si", 0.0014, 0.3353, 0.0556], ["C", 0.1667, 0.5, 0.0692], ["C", 0.3333, 0.8333, 0.0692], ["C", 0.1667, 1.0, 0.0692], ["C", 0.3333, 0.3333, 0.0692], ["C", 0.5, 0.6667, 0.0692], ["C", 0.5, 0.1667, 0.0692], ["C", 0.6667, 0.5, 0.0692], ["C", 0.8333, 0.8333, 0.0692], ["C", 0.6667, 1.0, 0.0692], ["C", 0.8333, 0.3333, 0.0692], ["C", 0.0, 0.6667, 0.0692], ["C", 0.0, 0.1667, 0.0692], ["Si", 0.1667, 0.5, 0.1109], ["Si", 0.3333, 0.8333, 0.1109], ["Si", 0.1667, 1.0, 0.1109], ["Si", 0.3333, 0.3333, 0.1109], ["Si", 0.5, 0.6667, 0.1109], ["Si", 0.5, 0.1667, 0.1109], ["Si", 0.6667, 0.5, 0.1109], ["Si", 0.8333, 0.8333, 0.1109], ["Si", 0.6667, 1.0, 0.1109], ["Si", 0.8333, 0.3333, 0.1109], ["Si", 0.0, 0.6667, 0.1109], ["Si", 0.0, 0.1667, 0.1109], ["C", 0.1667, 0.6667, 0.1248], ["C", 0.3333, 0.0, 0.1248], ["C", 0.1667, 0.1667, 0.1248], ["C", 0.3333, 0.5, 0.1248], ["C", 0.5, 0.8333, 0.1248], ["C", 0.5, 0.3333, 0.1248], ["C", 0.6667, 0.6667, 0.1248], ["C", 0.8333, 0.0, 0.1248], ["C", 0.6667, 0.1667, 0.1248], ["C", 0.8333, 0.5, 0.1248], ["C", 0.0, 0.8333, 0.1248], ["C", 0.0, 0.3333, 0.1248], ["Si", 0.1667, 0.6667, 0.1664], ["Si", 0.3333, 0.0, 0.1664], ["Si", 0.1667, 0.1667, 0.1664], ["Si", 0.3333, 0.5, 0.1664], ["Si", 0.5, 0.8333, 0.1664], ["Si", 0.5, 0.3333, 0.1664], ["Si", 0.6667, 0.6667, 0.1664], ["Si", 0.8333, 0.0, 0.1664], ["Si", 0.6667, 0.1667, 0.1664], ["Si", 0.8333, 0.5, 0.1664], ["Si", 0.0, 0.8333, 0.1664], ["Si", 0.0, 0.3333, 0.1664], ["C", 1.0, 0.5, 0.1801], ["C", 0.1667, 0.8333, 0.1801], ["C", 0.0, 0.0, 0.1801], ["C", 0.1667, 0.3333, 0.1801], ["C", 0.3333, 0.6667, 0.1801], ["C", 0.3333, 0.1667, 0.1801], ["C", 0.5, 0.5, 0.1801], ["C", 0.6667, 0.8333, 0.1801], ["C", 0.5, 1.0, 0.1801], ["C", 0.6667, 0.3333, 0.1801], ["C", 0.8333, 0.6667, 0.1801], ["C", 0.8333, 0.1667, 0.1801], ["Si", 1.0, 0.5, 0.2218], ["Si", 0.1667, 0.8333, 0.2218], ["Si", 0.0, 0.0, 0.2218], ["Si", 0.1667, 0.3333, 0.2218], ["Si", 0.3333, 0.6667, 0.2218], ["Si", 0.3333, 0.1667, 0.2218], ["Si", 0.5, 0.5, 0.2218], ["Si", 0.6667, 0.8333, 0.2218], ["Si", 0.5, 1.0, 0.2218], ["Si", 0.6667, 0.3333, 0.2218], ["Si", 0.8333, 0.6667, 0.2218], ["Si", 0.8333, 0.1667, 0.2218], ["C", 0.1667, 0.6667, 0.2357], ["C", 0.3333, 0.0, 0.2357], ["C", 0.1667, 0.1667, 0.2357], ["C", 0.3333, 0.5, 0.2357], ["C", 0.5, 0.8333, 0.2357], ["C", 0.5, 0.3333, 0.2357], ["C", 0.6667, 0.6667, 0.2357], ["C", 0.8333, 0.0, 0.2357], ["C", 0.6667, 0.1667, 0.2357], ["C", 0.8333, 0.5, 0.2357], ["C", 0.0, 0.8333, 0.2357], ["C", 0.0, 0.3333, 0.2357], ["H", 0.1667, 0.6667, 0.2593], ["H", 0.3333, 0.0, 0.2593], ["H", 0.1667, 0.1667, 0.2593], ["H", 0.3333, 0.5, 0.2593], ["H", 0.5, 0.8333, 0.2593], ["H", 0.5, 0.3333, 0.2593], ["H", 0.6667, 0.6667, 0.2593], ["H", 0.8333, 0.0, 0.2593], ["H", 0.6667, 0.1667, 0.2593], ["H", 0.8333, 0.5, 0.2593], ["H", 0.0, 0.8333, 0.2593], ["H", 0.0, 0.3333, 0.2593], ["O", 0.3918, 0.6919, 0.8598], ["O", 0.0047, 0.4804, 0.639], ["Al", 0.3335, 0.4816, 0.9427], ["O", 0.6916, 0.4712, 0.8472], ["O", 0.3682, 0.0587, 0.6955], ["Er", 0.6784, 0.5374, 0.7977], ["Al", 0.2303, 0.0803, 0.6786], ["O", 0.8973, 0.5805, 0.8901], ["O", 0.5605, 0.3524, 0.6825], ["O", 0.4935, 0.5817, 0.6983], ["Al", 0.0397, 0.0292, 0.8282], ["O", 0.0327, 0.5851, 0.7383], ["O", 0.4982, 0.1655, 0.8464], ["O", 0.3647, 0.5863, 0.9109], ["Al", 0.0075, 0.6919, 0.7668], ["Al", 0.8879, 0.013, 0.8963], ["Al", 0.4309, 0.5649, 0.8761], ["Al", 0.7017, 0.5013, 0.6606], ["O", 0.8533, 0.2055, 0.9667], ["O", 0.2617, 0.2662, 0.6878], ["O", 0.3243, 0.6827, 0.6421], ["O", 0.4876, 0.495, 0.9643], ["O", 0.6009, 0.7339, 0.7495], ["O", 0.378, 0.1926, 0.9638], ["O", 0.8745, 0.3842, 0.6966], ["O", 0.0495, 0.1889, 0.9049], ["Al", 0.1711, 0.6816, 0.9487], ["O", 0.9463, 0.8789, 0.8537], ["Al", 0.8442, 0.8385, 0.9483], ["O", 0.2884, 0.5516, 0.7442], ["O", 0.1244, 0.876, 0.7555], ["O", 0.2432, 0.8654, 0.8556], ["Er", 0.8359, 0.1298, 0.7251], ["O", 0.9213, 0.9871, 0.7385], ["Al", 0.4396, 0.4196, 0.6799], ["O", 0.984, 0.0057, 0.6379], ["Er", 0.3622, 0.9331, 0.7455], ["O", 0.6726, 0.3557, 0.9651], ["O", 0.6839, 0.8631, 0.6388], ["Er", 0.5307, 0.8832, 0.6719], ["O", 0.1786, 0.3489, 0.639], ["Al", 0.8197, 0.1328, 0.8427], ["O", 0.8118, 0.6158, 0.6916], ["Al", 0.6211, 0.9572, 0.9382], ["Al", 0.9336, 0.4343, 0.8809], ["Al", 0.2344, 0.2402, 0.8949], ["O", 0.4465, 0.3822, 0.7912], ["O", 0.0357, 0.31, 0.7443], ["O", 0.5064, 0.887, 0.9095], ["O", 0.6699, 0.7301, 0.818], ["Al", 0.3569, 0.7436, 0.8954], ["O", 0.631, 0.6451, 0.8773], ["O", 0.8218, 0.1544, 0.6363], ["Er", 0.2386, 0.3767, 0.7736], ["Al", 0.1554, 0.5941, 0.662], ["O", 0.83, 0.6767, 0.963], ["O", 0.4482, 0.1092, 0.7791], ["O", 0.3064, 0.6419, 0.9637], ["Al", 0.5152, 0.1662, 0.671], ["O", 0.2319, 0.0998, 0.8237], ["O", 0.6575, 0.4295, 0.9168], ["O", 0.4209, 0.8076, 0.7134], ["O", 0.4955, 0.025, 0.6398], ["Al", 0.8492, 0.0143, 0.6588], ["Er", 0.0756, 0.825, 0.8883], ["Al", 0.6312, 0.1566, 0.7862], ["Al", 0.6689, 0.301, 0.8389], ["O", 0.1668, 0.4814, 0.6899], ["O", 0.5357, 0.0078, 0.9644], ["O", 0.775, 0.9738, 0.8641], ["O", 0.8899, 0.8603, 0.911], ["O", 0.8462, 0.6628, 0.6393], ["O", 0.2943, 0.3794, 0.8662], ["Er", 0.2391, 0.6963, 0.8219], ["Al", 0.0125, 0.7803, 0.6636], ["O", 0.7053, 0.3456, 0.6406], ["O", 0.2119, 0.4696, 0.8123], ["O", 0.013, 0.187, 0.8392], ["O", 0.0759, 0.6755, 0.6826], ["O", 0.9858, 0.9931, 0.9644], ["Er", 0.6231, 0.8677, 0.7875], ["Al", 0.3198, 0.0553, 0.8529], ["O", 0.9501, 0.1895, 0.6804], ["O", 0.6576, 0.1329, 0.6835], ["O", 0.8268, 0.6506, 0.759], ["O", 0.8055, 0.2807, 0.8585], ["Al", 0.1325, 0.3118, 0.6755], ["O", 0.1903, 0.7159, 0.9112], ["Al", 0.5053, 0.3479, 0.9437], ["O", 0.5334, 0.5008, 0.6429], ["Al", 0.1152, 0.4805, 0.7284], ["O", 0.0914, 0.4846, 0.8628], ["O", 0.7957, 0.0592, 0.9219], ["O", 0.6806, 0.8429, 0.9619], ["Al", 0.0521, 0.996, 0.7632], ["O", 0.9055, 0.3634, 0.9176], ["O", 0.2149, 0.1621, 0.7665], ["Al", 0.4485, 0.6669, 0.7263], ["Al", 0.711, 0.5323, 0.8835], ["O", 0.9522, 0.9708, 0.7955], ["O", 0.2279, 0.0796, 0.8839], ["O", 0.703, 0.3325, 0.8003], ["Al", 0.8222, 0.2712, 0.6656], ["O", 0.0572, 0.9316, 0.6854], ["O", 0.3642, 0.3485, 0.9209], ["O", 0.1529, 0.8335, 0.6376], ["O", 0.9938, 0.5311, 0.9628], ["Al", 0.1499, 0.3781, 0.8451], ["Al", 0.9293, 0.5591, 0.7061], ["Al", 0.3523, 0.1899, 0.7923], ["O", 0.0439, 0.6577, 0.8015], ["Al", 0.8182, 0.446, 0.9386], ["O", 0.1716, 0.8297, 0.9644], ["Al", 0.7482, 0.7984, 0.852], ["Al", 0.9494, 0.2317, 0.9341], ["O", 0.7438, 0.9265, 0.6914], ["Er", 0.7824, 0.7731, 0.7212], ["O", 0.1599, 0.3501, 0.9606], ["O", 0.6523, 0.0648, 0.7558], ["O", 0.7016, 0.0806, 0.813], ["O", 0.3343, 0.1558, 0.643], ["O", 0.3992, 0.8178, 0.7854]]}, "structure_after_r2scan": {"lattice_angstrom": [[9.228, 5.328, 0.0], [-9.228, 5.328, 0.0], [0.0, 0.0, 45.401]], "sites_fractional": [["Si", 0.0009, 0.4952, 0.6028], ["Si", 0.1638, 0.832, 0.6027], ["Si", 0.9951, 0.9987, 0.6027], ["Si", 0.1659, 0.3309, 0.604], ["Si", 0.3304, 0.6674, 0.6055], ["Si", 0.33, 0.1599, 0.6062], ["Si", 0.5034, 0.4973, 0.6061], ["Si", 0.6662, 0.8355, 0.6032], ["Si", 0.4963, 0.0018, 0.6041], ["Si", 0.6732, 0.3313, 0.6035], ["Si", 0.8363, 0.6662, 0.603], ["Si", 0.8308, 0.1623, 0.6011], ["C", 0.166, 0.6648, 0.5897], ["C", 0.3309, 0.9986, 0.5897], ["C", 0.1671, 0.1648, 0.5907], ["C", 0.3363, 0.5009, 0.5922], ["C", 0.4969, 0.8329, 0.5911], ["C", 0.5007, 0.3295, 0.5922], ["C", 0.6665, 0.6653, 0.5913], ["C", 0.8307, 0.9977, 0.5879], ["C", 0.6649, 0.1647, 0.5892], ["C", 0.8349, 0.4991, 0.5895], ["C", 0.998, 0.833, 0.5892], ["C", 0.9996, 0.3295, 0.589], ["Si", 0.1669, 0.6663, 0.5483], ["Si", 0.3329, 0.0001, 0.5483], ["Si", 0.1671, 0.1661, 0.5487], ["Si", 0.3344, 0.5006, 0.5492], ["Si", 0.4988, 0.8331, 0.5487], ["Si", 0.4997, 0.3322, 0.5492], ["Si", 0.6664, 0.6662, 0.5487], ["Si", 0.8329, 0.9995, 0.5474], ["Si", 0.6658, 0.1663, 0.5479], ["Si", 0.8336, 0.4998, 0.548], ["Si", 0.9994, 0.8332, 0.5479], ["Si", 0.0001, 0.3325, 0.5479], ["C", 0.1667, 0.5, 0.5344], ["C", 0.3333, 0.8333, 0.5344], ["C", 0.1667, 1.0, 0.5344], ["C", 0.3333, 0.3333, 0.5344], ["C", 0.5, 0.6667, 0.5344], ["C", 0.5, 0.1667, 0.5344], ["C", 0.6667, 0.5, 0.5344], ["C", 0.8333, 0.8333, 0.5344], ["C", 0.6667, 1.0, 0.5344], ["C", 0.8333, 0.3333, 0.5344], ["C", 0.0, 0.6667, 0.5344], ["C", 0.0, 0.1667, 0.5344], ["Si", 0.1667, 0.5, 0.4927], ["Si", 0.3333, 0.8333, 0.4927], ["Si", 0.1667, 1.0, 0.4927], ["Si", 0.3333, 0.3333, 0.4927], ["Si", 0.5, 0.6667, 0.4927], ["Si", 0.5, 0.1667, 0.4927], ["Si", 0.6667, 0.5, 0.4927], ["Si", 0.8333, 0.8333, 0.4927], ["Si", 0.6667, 1.0, 0.4927], ["Si", 0.8333, 0.3333, 0.4927], ["Si", 0.0, 0.6667, 0.4927], ["Si", 0.0, 0.1667, 0.4927], ["C", 0.1667, 0.6667, 0.4788], ["C", 0.3333, 0.0, 0.4788], ["C", 0.1667, 0.1667, 0.4788], ["C", 0.3333, 0.5, 0.4788], ["C", 0.5, 0.8333, 0.4788], ["C", 0.5, 0.3333, 0.4788], ["C", 0.6667, 0.6667, 0.4788], ["C", 0.8333, 0.0, 0.4788], ["C", 0.6667, 0.1667, 0.4788], ["C", 0.8333, 0.5, 0.4788], ["C", 0.0, 0.8333, 0.4788], ["C", 0.0, 0.3333, 0.4788], ["Si", 0.1667, 0.6667, 0.4372], ["Si", 0.3333, 0.0, 0.4372], ["Si", 0.1667, 0.1667, 0.4372], ["Si", 0.3333, 0.5, 0.4372], ["Si", 0.5, 0.8333, 0.4372], ["Si", 0.5, 0.3333, 0.4372], ["Si", 0.6667, 0.6667, 0.4372], ["Si", 0.8333, 0.0, 0.4372], ["Si", 0.6667, 0.1667, 0.4372], ["Si", 0.8333, 0.5, 0.4372], ["Si", 0.0, 0.8333, 0.4372], ["Si", 0.0, 0.3333, 0.4372], ["C", 1.0, 0.5, 0.4235], ["C", 0.1667, 0.8333, 0.4235], ["C", 0.0, 0.0, 0.4235], ["C", 0.1667, 0.3333, 0.4235], ["C", 0.3333, 0.6667, 0.4235], ["C", 0.3333, 0.1667, 0.4235], ["C", 0.5, 0.5, 0.4235], ["C", 0.6667, 0.8333, 0.4235], ["C", 0.5, 1.0, 0.4235], ["C", 0.6667, 0.3333, 0.4235], ["C", 0.8333, 0.6667, 0.4235], ["C", 0.8333, 0.1667, 0.4235], ["Si", 1.0, 0.5, 0.3818], ["Si", 0.1667, 0.8333, 0.3818], ["Si", 0.0, 0.0, 0.3818], ["Si", 0.1667, 0.3333, 0.3818], ["Si", 0.3333, 0.6667, 0.3818], ["Si", 0.3333, 0.1667, 0.3818], ["Si", 0.5, 0.5, 0.3818], ["Si", 0.6667, 0.8333, 0.3818], ["Si", 0.5, 1.0, 0.3818], ["Si", 0.6667, 0.3333, 0.3818], ["Si", 0.8333, 0.6667, 0.3818], ["Si", 0.8333, 0.1667, 0.3818], ["C", 0.1667, 0.6667, 0.3679], ["C", 0.3333, 0.0, 0.3679], ["C", 0.1667, 0.1667, 0.3679], ["C", 0.3333, 0.5, 0.3679], ["C", 0.5, 0.8333, 0.3679], ["C", 0.5, 0.3333, 0.3679], ["C", 0.6667, 0.6667, 0.3679], ["C", 0.8333, 0.0, 0.3679], ["C", 0.6667, 0.1667, 0.3679], ["C", 0.8333, 0.5, 0.3679], ["C", 0.0, 0.8333, 0.3679], ["C", 0.0, 0.3333, 0.3679], ["H", 0.1667, 0.6667, 0.3443], ["H", 0.3333, 0.0, 0.3443], ["H", 0.1667, 0.1667, 0.3443], ["H", 0.3333, 0.5, 0.3443], ["H", 0.5, 0.8333, 0.3443], ["H", 0.5, 0.3333, 0.3443], ["H", 0.6667, 0.6667, 0.3443], ["H", 0.8333, 0.0, 0.3443], ["H", 0.6667, 0.1667, 0.3443], ["H", 0.8333, 0.5, 0.3443], ["H", 0.0, 0.8333, 0.3443], ["H", 0.0, 0.3333, 0.3443], ["Si", 0.9959, 0.5018, 0.0003], ["Si", 0.1674, 0.8357, 0.9998], ["Si", 0.9985, 0.0003, 0.9996], ["Si", 0.1638, 0.3333, 0.9983], ["Si", 0.3283, 0.6625, 0.0002], ["Si", 0.339, 0.1681, 0.9986], ["Si", 0.4985, 0.4994, 0.0008], ["Si", 0.6654, 0.8343, 0.9996], ["Si", 0.5042, 0.0011, 0.9989], ["Si", 0.6651, 0.3334, 0.002], ["Si", 0.8331, 0.6676, 0.9998], ["Si", 0.8353, 0.1724, 0.0006], ["C", 0.1645, 0.6664, 0.0139], ["C", 0.3358, 0.0008, 0.0129], ["C", 0.1677, 0.1677, 0.0119], ["C", 0.3316, 0.4984, 0.0135], ["C", 0.4974, 0.8303, 0.0129], ["C", 0.5003, 0.3354, 0.0147], ["C", 0.6658, 0.6677, 0.0132], ["C", 0.8316, 0.0018, 0.0136], ["C", 0.6669, 0.1681, 0.0143], ["C", 0.832, 0.5013, 0.0141], ["C", 1.0, 0.8342, 0.0138], ["C", 0.0022, 0.338, 0.0137], ["Si", 0.1661, 0.6663, 0.0554], ["Si", 0.3339, 0.0002, 0.0548], ["Si", 0.1669, 0.1668, 0.0545], ["Si", 0.3327, 0.4993, 0.0553], ["Si", 0.4995, 0.8326, 0.055], ["Si", 0.4997, 0.3334, 0.0557], ["Si", 0.6665, 0.667, 0.0553], ["Si", 0.8327, 0.0001, 0.0552], ["Si", 0.6664, 0.1665, 0.0555], ["Si", 0.8334, 0.5005, 0.0557], ["Si", 0.0001, 0.8335, 0.0552], ["Si", 0.0009, 0.3346, 0.0554], ["C", 0.1667, 0.5, 0.0692], ["C", 0.3333, 0.8333, 0.0692], ["C", 0.1667, 1.0, 0.0692], ["C", 0.3333, 0.3333, 0.0692], ["C", 0.5, 0.6667, 0.0692], ["C", 0.5, 0.1667, 0.0692], ["C", 0.6667, 0.5, 0.0692], ["C", 0.8333, 0.8333, 0.0692], ["C", 0.6667, 1.0, 0.0692], ["C", 0.8333, 0.3333, 0.0692], ["C", 0.0, 0.6667, 0.0692], ["C", 0.0, 0.1667, 0.0692], ["Si", 0.1667, 0.5, 0.1109], ["Si", 0.3333, 0.8333, 0.1109], ["Si", 0.1667, 1.0, 0.1109], ["Si", 0.3333, 0.3333, 0.1109], ["Si", 0.5, 0.6667, 0.1109], ["Si", 0.5, 0.1667, 0.1109], ["Si", 0.6667, 0.5, 0.1109], ["Si", 0.8333, 0.8333, 0.1109], ["Si", 0.6667, 1.0, 0.1109], ["Si", 0.8333, 0.3333, 0.1109], ["Si", 0.0, 0.6667, 0.1109], ["Si", 0.0, 0.1667, 0.1109], ["C", 0.1667, 0.6667, 0.1248], ["C", 0.3333, 0.0, 0.1248], ["C", 0.1667, 0.1667, 0.1248], ["C", 0.3333, 0.5, 0.1248], ["C", 0.5, 0.8333, 0.1248], ["C", 0.5, 0.3333, 0.1248], ["C", 0.6667, 0.6667, 0.1248], ["C", 0.8333, 0.0, 0.1248], ["C", 0.6667, 0.1667, 0.1248], ["C", 0.8333, 0.5, 0.1248], ["C", 0.0, 0.8333, 0.1248], ["C", 0.0, 0.3333, 0.1248], ["Si", 0.1667, 0.6667, 0.1664], ["Si", 0.3333, 0.0, 0.1664], ["Si", 0.1667, 0.1667, 0.1664], ["Si", 0.3333, 0.5, 0.1664], ["Si", 0.5, 0.8333, 0.1664], ["Si", 0.5, 0.3333, 0.1664], ["Si", 0.6667, 0.6667, 0.1664], ["Si", 0.8333, 0.0, 0.1664], ["Si", 0.6667, 0.1667, 0.1664], ["Si", 0.8333, 0.5, 0.1664], ["Si", 0.0, 0.8333, 0.1664], ["Si", 0.0, 0.3333, 0.1664], ["C", 1.0, 0.5, 0.1801], ["C", 0.1667, 0.8333, 0.1801], ["C", 0.0, 0.0, 0.1801], ["C", 0.1667, 0.3333, 0.1801], ["C", 0.3333, 0.6667, 0.1801], ["C", 0.3333, 0.1667, 0.1801], ["C", 0.5, 0.5, 0.1801], ["C", 0.6667, 0.8333, 0.1801], ["C", 0.5, 1.0, 0.1801], ["C", 0.6667, 0.3333, 0.1801], ["C", 0.8333, 0.6667, 0.1801], ["C", 0.8333, 0.1667, 0.1801], ["Si", 1.0, 0.5, 0.2218], ["Si", 0.1667, 0.8333, 0.2218], ["Si", 0.0, 0.0, 0.2218], ["Si", 0.1667, 0.3333, 0.2218], ["Si", 0.3333, 0.6667, 0.2218], ["Si", 0.3333, 0.1667, 0.2218], ["Si", 0.5, 0.5, 0.2218], ["Si", 0.6667, 0.8333, 0.2218], ["Si", 0.5, 1.0, 0.2218], ["Si", 0.6667, 0.3333, 0.2218], ["Si", 0.8333, 0.6667, 0.2218], ["Si", 0.8333, 0.1667, 0.2218], ["C", 0.1667, 0.6667, 0.2357], ["C", 0.3333, 0.0, 0.2357], ["C", 0.1667, 0.1667, 0.2357], ["C", 0.3333, 0.5, 0.2357], ["C", 0.5, 0.8333, 0.2357], ["C", 0.5, 0.3333, 0.2357], ["C", 0.6667, 0.6667, 0.2357], ["C", 0.8333, 0.0, 0.2357], ["C", 0.6667, 0.1667, 0.2357], ["C", 0.8333, 0.5, 0.2357], ["C", 0.0, 0.8333, 0.2357], ["C", 0.0, 0.3333, 0.2357], ["H", 0.1667, 0.6667, 0.2593], ["H", 0.3333, 0.0, 0.2593], ["H", 0.1667, 0.1667, 0.2593], ["H", 0.3333, 0.5, 0.2593], ["H", 0.5, 0.8333, 0.2593], ["H", 0.5, 0.3333, 0.2593], ["H", 0.6667, 0.6667, 0.2593], ["H", 0.8333, 0.0, 0.2593], ["H", 0.6667, 0.1667, 0.2593], ["H", 0.8333, 0.5, 0.2593], ["H", 0.0, 0.8333, 0.2593], ["H", 0.0, 0.3333, 0.2593], ["O", 0.3709, 0.6676, 0.8592], ["O", 0.0064, 0.4824, 0.6385], ["Al", 0.3273, 0.4673, 0.9424], ["O", 0.6528, 0.4323, 0.8466], ["O", 0.356, 0.0386, 0.6945], ["Er", 0.6418, 0.4999, 0.7976], ["Al", 0.2224, 0.0668, 0.678], ["O", 0.8805, 0.5616, 0.8843], ["O", 0.5489, 0.3346, 0.6821], ["O", 0.4812, 0.5588, 0.6996], ["Al", 0.0187, 0.0017, 0.8278], ["O", 0.0092, 0.5578, 0.7387], ["O", 0.4749, 0.125, 0.8463], ["O", 0.3459, 0.5647, 0.9102], ["Al", 0.975, 0.6542, 0.7681], ["Al", 0.871, 0.9913, 0.8952], ["Al", 0.4113, 0.5412, 0.8755], ["Al", 0.6922, 0.4874, 0.6605], ["O", 0.8502, 0.1999, 0.9656], ["O", 0.2499, 0.25, 0.6876], ["O", 0.3198, 0.6762, 0.6428], ["O", 0.4835, 0.4857, 0.9637], ["O", 0.563, 0.6994, 0.7507], ["O", 0.3729, 0.1842, 0.9639], ["O", 0.8709, 0.3718, 0.6966], ["O", 0.0334, 0.1689, 0.9045], ["Al", 0.1637, 0.6721, 0.9485], ["O", 0.9242, 0.851, 0.8531], ["Al", 0.8381, 0.8297, 0.9484], ["O", 0.2548, 0.5143, 0.7435], ["O", 0.0961, 0.8387, 0.757], ["O", 0.213, 0.8329, 0.8544], ["Er", 0.8118, 0.0854, 0.7262], ["O", 0.885, 0.9383, 0.7389], ["Al", 0.4277, 0.4011, 0.6793], ["O", 0.9746, 0.9952, 0.6381], ["Er", 0.3282, 0.8897, 0.7465], ["O", 0.6659, 0.3459, 0.9655], ["O", 0.6726, 0.8562, 0.639], ["Er", 0.5168, 0.869, 0.6724], ["O", 0.1695, 0.3362, 0.6394], ["Al", 0.7962, 0.1042, 0.8416], ["O", 0.7922, 0.5942, 0.6926], ["Al", 0.6037, 0.9366, 0.9379], ["Al", 0.9141, 0.4129, 0.8783], ["Al", 0.22, 0.218, 0.8949], ["O", 0.4154, 0.3484, 0.7891], ["O", 0.0042, 0.2731, 0.7442], ["O", 0.4842, 0.8626, 0.91], ["O", 0.6419, 0.6976, 0.8174], ["Al", 0.3368, 0.7212, 0.8947], ["O", 0.6119, 0.6206, 0.8766], ["O", 0.819, 0.1477, 0.6371], ["Er", 0.2062, 0.3414, 0.7725], ["Al", 0.1496, 0.584, 0.6628], ["O", 0.8267, 0.6719, 0.9635], ["O", 0.4193, 0.0741, 0.7771], ["O", 0.3017, 0.6372, 0.9636], ["Al", 0.5033, 0.1489, 0.6709], ["O", 0.21, 0.0702, 0.8226], ["O", 0.653, 0.4151, 0.9166], ["O", 0.3952, 0.7781, 0.7126], ["O", 0.4915, 0.0153, 0.64], ["Al", 0.8365, 0.9946, 0.6597], ["Er", 0.0521, 0.7983, 0.887], ["Al", 0.6025, 0.1216, 0.7851], ["Al", 0.6406, 0.2665, 0.838], ["O", 0.1508, 0.4609, 0.6898], ["O", 0.5322, 0.0014, 0.9641], ["O", 0.754, 0.947, 0.8634], ["O", 0.8788, 0.8442, 0.9109], ["O", 0.8414, 0.6557, 0.64], ["O", 0.275, 0.3552, 0.8658], ["Er", 0.2068, 0.6588, 0.8221], ["Al", 0.0094, 0.7731, 0.6633], ["O", 0.7013, 0.338, 0.6406], ["O", 0.1903, 0.4392, 0.8111], ["O", 0.9909, 0.1589, 0.8389], ["O", 0.0654, 0.6639, 0.6833], ["O", 0.9785, 0.986, 0.9641], ["Er", 0.5851, 0.8304, 0.788], ["Al", 0.295, 0.0238, 0.852], ["O", 0.9353, 0.1655, 0.6824], ["O", 0.6451, 0.1141, 0.6847], ["O", 0.7941, 0.6153, 0.7603], ["O", 0.785, 0.2551, 0.8569], ["Al", 0.1172, 0.2913, 0.6753], ["O", 0.1704, 0.6956, 0.9105], ["Al", 0.4991, 0.3366, 0.9435], ["O", 0.5274, 0.4917, 0.6432], ["Al", 0.0789, 0.4426, 0.7274], ["O", 0.0729, 0.4592, 0.861], ["O", 0.7763, 0.0393, 0.9203], ["O", 0.6734, 0.8338, 0.9619], ["Al", 0.0215, 0.9573, 0.7631], ["O", 0.8906, 0.3474, 0.9157], ["O", 0.1823, 0.1272, 0.7651], ["Al", 0.4151, 0.6337, 0.726], ["Al", 0.6915, 0.5067, 0.8819], ["O", 0.9278, 0.9416, 0.7957], ["O", 0.2056, 0.0541, 0.8829], ["O", 0.6695, 0.2974, 0.7994], ["Al", 0.8086, 0.2495, 0.6675], ["O", 0.0502, 0.9217, 0.6852], ["O", 0.3573, 0.3326, 0.9197], ["O", 0.1507, 0.8287, 0.6379], ["O", 0.9864, 0.5198, 0.9624], ["Al", 0.1298, 0.3493, 0.8442], ["Al", 0.9162, 0.5452, 0.7057], ["Al", 0.3227, 0.156, 0.7899], ["O", 0.0129, 0.6175, 0.8024], ["Al", 0.8091, 0.4239, 0.9393], ["O", 0.1674, 0.8211, 0.9643], ["Al", 0.7269, 0.772, 0.8508], ["Al", 0.9271, 0.2107, 0.9317], ["O", 0.7232, 0.8998, 0.6919], ["Er", 0.7367, 0.7268, 0.7226], ["O", 0.1637, 0.3443, 0.9615], ["O", 0.6263, 0.0246, 0.756], ["O", 0.6738, 0.0471, 0.8125], ["O", 0.3303, 0.1482, 0.6428], ["O", 0.3634, 0.7816, 0.7855]]}, "definitions": "The barrier for holes is the channel's valence edge less the insulator's, and that for electrons is the insulator's conduction edge less the channel's. By our own rule, the glass's valence edge passes over one filled level for every 20 anions, which in oxides usually puts it 0.2 to 0.7 eV under the highest, and with nitrogen can put it further. Its conduction edge passes over up to as many empty levels that are spread over fewer than ten atoms.", "run_times": ["r²SCAN and HSE06 on the channel's crystal in our DFT code (8 atoms): 8 s on 16 vCPUs (Intel Xeon).", "melt, quench and vibrations of the glass with PET-MAD, 6 runs (115 atoms): 2,138 to 3,420 s each on 4 vCPUs (AMD EPYC).", "r²SCAN relaxation of the glass in our DFT code, 6 runs (115 atoms): 118 to 234 s each on 16 vCPUs (AMD EPYC, Intel Xeon).", "levels of the glass in our DFT code, once with HSE06 and twice with dielectric-dependent PBE0, 6 runs (115 atoms): 159 to 412 s each on 16 vCPUs (AMD EPYC, Intel Xeon).", "melt and quench of the insulator on the channel with PET-MAD, 10 runs (290 atoms): 1,156 to 3,574 s each on 16 vCPUs (AMD EPYC, Intel Xeon).", "r²SCAN relaxation of the stack in our DFT code, 10 runs (386 atoms): 184 to 381 s each on 16 vCPUs (AMD EPYC, Intel Xeon)."]}